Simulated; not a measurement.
{"material": "amorphous SiO₂/largely crystalline HfO₂ with an oxide layer of 50% Mg and 50% Nb", "family": "dipole layers between amorphous silica and largely crystalline hafnia", "design": {"dopant": "Nb", "codopant": "Mg", "share": 50}, "added_cations_1e14_per_cm2": {"Mg": 3.63, "Nb": 3.63}, "method": "Learned potentials made this structure. NEP89 quenched the two films, and PET-MAD relaxed them, and then, with every mass set to 25 u, melted the middle of the stack at 5000 K, held it at 3200 K for 4.5 ps, cooled it to 1400 K in 9 ps and then to 100 K, and relaxed it. r²SCAN at 500 eV (PAW, Γ point, dipole correction) then relaxed it for up to 12 steps, towards 0.12 eV/Å. Atoms tagged 0 stayed where the potentials put them, and those tagged 2 moved as one body. The undoped stacks' and crystalline oxides' values were calculated beforehand in the DFT code, with the same PAW files. A threshold shift is the vacuum step of a blank, which is the same stack with a layer of HfO₂, less this stack's.", "check_against_measurements": "This method missed its check: for six elements, differences between mean shifts were 0.32 V off, where 0.25 was allowed and predicting no change gives 0.44. That supports a large change's direction, and not its size. The other quantities are unchecked. No measured shift was compared for Nb.", "limits": "There is no silicon channel, gate metal or fixed charge, and the layer was put at the interface by hand. The potentials have no explicit long-range electrostatics. PET-MAD's energies favour large dipoles more than r²SCAN's do, so it probably exaggerates differences between layers. The slab's free faces can set its gap. The melt's height is fixed by an assumed volume for each oxide, which the added thickness mostly repeats.", "note": "This is one small glass. Its step scatters from glass to glass by 0.6 to 1.2 V, depending on the layer, so only the mean of many is a prediction. A state's shares are as the DFT code divides it among the atoms, and another division would give other shares.", "zero_of_the_shifts": "The blank only adds HfO₂ to HfO₂, which should shift nothing, yet its vacuum step lies 0.26 ± 0.05 V from that of the stack with no layer, for an unknown cause. So the zero of these shifts is unsure by about that much, and those from the blank were mostly more negative than the measured ones. This layer's mean shift is negative from the blank and positive from the stack with no layer, so the calculation doesn't show which way it moves a threshold.", "threshold_shift_of_all_cells_V": {"mean": -0.062, "standard_error": 0.082, "cells": 128, "mean_from_the_stack_with_no_layer": 0.203}, "r2SCAN": {"vacuum_step_hafnia_less_silica_eV": -1.374, "slab_gap_eV": 3.434, "highest_filled_state_shares": {"Si": 0.01, "O": 0.96, "Hf": 0.02, "Nb": 0.01, "Mg": 0.0}, "lowest_empty_state_shares": {"Si": 0.0, "O": 0.33, "Hf": 0.07, "Nb": 0.61, "Mg": 0.0}, "threshold_shift_V": -0.169, "largest_force_left_eV_per_angstrom": 0.077, "dopants": {"Mg": {"effective_coordination_number": 4.27, "oxygen_bond_angstrom": 2.006, "share_of_its_oxygens_on_Si": 0.42, "share_of_its_oxygens_on_Hf": 0.68}, "Nb": {"effective_coordination_number": 4.46, "oxygen_bond_angstrom": 1.907, "share_of_its_oxygens_on_Si": 0.3, "share_of_its_oxygens_on_Hf": 0.6}}, "Si_O_Si_bridges": 40, "oxygens_on_one_Si": 16, "O_O_bonds": 0}, "structure_from_the_learned_potentials": {"cell_angstrom": [10.5, 10.5, 29.0], "elements": "Si O Si Si Si O O O O Si O O Si O O O O O Si O O Si O O Si Si O Si O Si O O O O Si O O Si O Si O O O Si Si O Si Si Si O Si O O O Si O O O O O O O O Si O O O O O Si O O Hf O Hf O O O O O O Hf O O O Hf Hf O Hf O O Hf Hf Hf O O Hf O Hf O O Hf Hf Hf O Hf O O O Hf O O Hf Hf Hf O O O O O O Hf O O Hf O O O O O O O O O O Hf O O Hf Hf O O O O Nb Mg O O O O O O Nb O O O Nb O Mg Mg O O Nb O O Mg", "tags": "0000100111000100000111001101100111011011100001101100001110011011110010002212121222122121222221112111211221222211221221211221112222211111121111111111111111111111111111", "positions_angstrom": [[8.664, 9.329, 6.302], [10.185, 8.838, 6.241], [7.684, 6.596, 6.155], [7.259, 2.282, 8.581], [0.456, 0.4, 16.272], [2.057, 10.131, 6.223], [5.978, 1.662, 7.788], [1.007, 7.485, 10.469], [3.291, 7.718, 11.877], [2.837, 2.438, 9.136], [9.453, 3.037, 5.308], [3.985, 9.291, 7.698], [4.941, 5.082, 6.328], [9.983, 9.829, 9.933], [10.035, 4.465, 7.558], [1.264, 8.725, 8.287], [8.048, 9.364, 7.822], [1.68, 3.224, 8.355], [7.469, 8.053, 8.622], [3.644, 10.198, 12.853], [3.475, 7.298, 9.373], [4.373, 4.095, 14.756], [6.226, 5.941, 5.812], [8.746, 0.332, 5.692], [5.313, 4.416, 9.29], [2.531, 6.923, 10.646], [8.416, 2.32, 7.466], [8.856, 0.302, 10.629], [4.247, 3.194, 9.32], [5.539, 1.998, 6.242], [4.389, 0.881, 5.971], [0.776, 3.838, 12.478], [7.831, 9.966, 11.562], [7.945, 1.301, 9.722], [3.386, 0.126, 7.013], [2.222, 2.642, 10.677], [0.443, 4.642, 10.028], [2.026, 5.938, 6.176], [9.793, 10.445, 15.328], [3.432, 9.41, 11.533], [6.787, 3.705, 9.183], [6.88, 1.986, 5.319], [7.811, 8.13, 5.554], [4.512, 8.522, 9.0], [0.859, 4.606, 8.472], [5.64, 2.973, 14.439], [5.842, 1.562, 15.342], [1.22, 8.806, 6.666], [1.567, 4.088, 11.09], [5.998, 7.857, 11.84], [9.922, 4.499, 5.929], [8.8, 5.603, 5.533], [1.813, 5.718, 7.777], [5.887, 7.891, 8.481], [7.537, 8.372, 11.693], [8.28, 3.554, 12.107], [2.011, 0.385, 15.733], [4.932, 5.23, 7.932], [3.539, 5.602, 5.71], [2.042, 9.795, 10.694], [2.589, 5.354, 11.072], [0.9, 5.006, 5.412], [4.557, 9.49, 10.309], [0.898, 9.014, 9.838], [7.956, 7.876, 10.168], [8.209, 7.858, 13.093], [4.967, 3.49, 6.018], [1.839, 7.519, 5.923], [3.735, 8.548, 15.83], [8.409, 1.913, 5.895], [7.998, 6.759, 7.77], [3.024, 1.074, 8.256], [6.193, 5.269, 22.166], [7.305, 3.519, 21.875], [2.678, 2.128, 16.652], [10.026, 0.017, 21.678], [4.15, 4.927, 13.379], [7.635, 1.77, 23.689], [5.684, 6.895, 17.822], [4.826, 1.767, 23.641], [10.025, 3.512, 21.674], [3.529, 0.016, 23.264], [9.163, 2.799, 14.458], [2.056, 0.016, 21.872], [7.306, 0.021, 21.876], [9.897, 0.03, 19.502], [0.941, 1.766, 22.155], [5.982, 8.651, 19.974], [0.943, 8.766, 22.157], [2.384, 8.768, 23.687], [2.384, 1.769, 23.68], [8.781, 3.517, 23.262], [0.943, 5.265, 22.156], [9.952, 3.493, 19.567], [8.231, 6.889, 18.131], [2.557, 5.901, 16.189], [6.194, 8.771, 22.164], [7.463, 8.468, 16.109], [9.758, 7.01, 19.573], [8.636, 1.788, 19.713], [4.777, 0.019, 21.681], [4.563, 7.07, 19.596], [9.496, 3.693, 16.302], [8.78, 0.019, 23.264], [7.637, 5.268, 23.692], [1.923, 5.512, 18.216], [10.078, 1.768, 23.634], [4.827, 5.268, 23.64], [2.055, 7.016, 21.874], [6.19, 1.77, 22.165], [5.84, 1.703, 20.07], [0.61, 7.088, 18.153], [3.529, 7.016, 23.266], [3.527, 3.516, 23.264], [7.135, 1.699, 18.382], [10.024, 7.016, 21.674], [4.827, 8.766, 23.637], [8.322, 0.008, 17.915], [2.384, 5.266, 23.686], [8.651, 5.124, 19.819], [5.974, 5.462, 20.047], [8.783, 7.017, 23.265], [7.637, 8.773, 23.691], [0.62, 1.807, 19.992], [4.302, 3.414, 19.499], [3.467, 5.291, 19.698], [4.776, 7.017, 21.681], [10.079, 5.265, 23.63], [4.776, 3.517, 21.682], [2.056, 3.518, 21.869], [10.079, 8.762, 23.633], [5.818, 10.424, 18.154], [3.535, 1.409, 18.948], [0.647, 8.851, 20.09], [0.215, 4.411, 17.647], [7.27, 8.719, 18.216], [0.736, 5.184, 20.025], [7.305, 7.02, 21.881], [7.134, 5.217, 18.472], [7.392, 7.027, 14.729], [0.418, 2.075, 16.581], [8.359, 3.47, 17.889], [8.249, 5.174, 15.464], [8.689, 8.795, 19.681], [9.72, 2.753, 12.668], [7.913, 10.336, 15.572], [5.444, 7.115, 14.465], [6.146, 0.208, 14.573], [7.153, 1.808, 16.276], [3.454, 9.071, 19.626], [9.77, 1.181, 11.669], [0.583, 10.216, 17.79], [5.276, 6.173, 12.411], [3.022, 3.302, 15.138], [4.446, 1.316, 16.133], [6.83, 5.518, 13.051], [4.605, 0.017, 19.601], [5.301, 5.32, 10.657], [3.887, 10.138, 14.744], [7.404, 3.91, 13.972], [2.823, 3.598, 18.034], [5.84, 3.502, 18.267], [4.134, 6.854, 16.28], [5.032, 5.015, 15.895], [3.188, 7.214, 18.111], [1.774, 8.692, 18.465]]}, "structure_after_r2SCAN": {"cell_angstrom": [10.5, 10.5, 29.0], "elements": "Si O Si Si Si O O O O Si O O Si O O O O O Si O O Si O O Si Si O Si O Si O O O O Si O O Si O Si O O O Si Si O Si Si Si O Si O O O Si O O O O O O O O Si O O O O O Si O O Hf O Hf O O O O O O Hf O O O Hf Hf O Hf O O Hf Hf Hf O O Hf O Hf O O Hf Hf Hf O Hf O O O Hf O O Hf Hf Hf O O O O O O Hf O O Hf O O O O O O O O O O Hf O O Hf Hf O O O O Nb Mg O O O O O O Nb O O O Nb O Mg Mg O O Nb O O Mg", "tags": "0000100111000100000111001101100111011011100001101100001110011011110010002212121222122121222221112111211221222211221221211221112222211111121111111111111111111111111111", "positions_angstrom": [[8.664, 9.329, 6.302], [10.185, 8.838, 6.241], [7.684, 6.596, 6.155], [7.259, 2.282, 8.581], [0.476, 0.447, 16.017], [2.057, 10.131, 6.223], [5.978, 1.662, 7.788], [0.999, 7.52, 10.486], [3.302, 7.802, 11.854], [2.85, 2.446, 9.13], [9.453, 3.037, 5.308], [3.985, 9.291, 7.698], [4.941, 5.082, 6.328], [9.976, 9.836, 9.869], [10.035, 4.465, 7.558], [1.264, 8.725, 8.287], [8.048, 9.364, 7.822], [1.68, 3.224, 8.355], [7.469, 8.053, 8.622], [3.64, 10.344, 12.738], [3.468, 7.32, 9.371], [4.428, 4.139, 14.602], [6.226, 5.941, 5.812], [8.746, 0.332, 5.692], [5.326, 4.414, 9.273], [2.527, 6.98, 10.648], [8.416, 2.32, 7.466], [8.877, 0.321, 10.578], [4.265, 3.192, 9.301], [5.539, 1.998, 6.242], [4.389, 0.881, 5.971], [0.862, 3.904, 12.494], [7.881, 9.992, 11.535], [7.92, 1.298, 9.706], [3.386, 0.126, 7.013], [2.262, 2.68, 10.678], [0.477, 4.65, 10.037], [2.026, 5.938, 6.176], [9.867, 10.477, 15.02], [3.429, 9.489, 11.468], [6.801, 3.713, 9.169], [6.88, 1.986, 5.319], [7.811, 8.13, 5.554], [4.512, 8.522, 9.0], [0.859, 4.606, 8.472], [5.671, 3.037, 14.189], [5.909, 1.598, 15.035], [1.22, 8.806, 6.666], [1.632, 4.136, 11.094], [6.027, 7.944, 11.774], [9.922, 4.499, 5.929], [8.8, 5.603, 5.533], [1.813, 5.718, 7.777], [5.887, 7.891, 8.481], [7.577, 8.405, 11.644], [8.4, 3.678, 11.887], [2.05, 0.391, 15.548], [4.932, 5.23, 7.932], [3.539, 5.602, 5.71], [2.028, 9.839, 10.645], [2.621, 5.419, 11.059], [0.9, 5.006, 5.412], [4.558, 9.536, 10.265], [0.886, 9.033, 9.821], [8.001, 7.882, 10.14], [8.283, 7.859, 13.005], [4.967, 3.49, 6.018], [1.839, 7.519, 5.923], [3.692, 8.587, 15.588], [8.409, 1.913, 5.895], [7.998, 6.759, 7.77], [3.024, 1.074, 8.256], [6.088, 5.336, 21.872], [7.199, 3.586, 21.581], [2.746, 2.109, 16.489], [9.921, 0.084, 21.384], [4.146, 5.01, 13.262], [7.53, 1.837, 23.395], [5.614, 7.005, 17.552], [4.721, 1.834, 23.347], [9.92, 3.579, 21.379], [3.423, 0.084, 22.97], [9.116, 2.776, 14.23], [1.951, 0.083, 21.578], [7.201, 0.088, 21.582], [9.822, 0.084, 19.212], [0.836, 1.833, 21.86], [5.878, 8.749, 19.692], [0.838, 8.834, 21.863], [2.279, 8.835, 23.393], [2.278, 1.836, 23.386], [8.676, 3.584, 22.968], [0.838, 5.332, 21.862], [9.874, 3.549, 19.288], [8.152, 6.932, 17.852], [2.576, 5.91, 15.92], [6.088, 8.838, 21.87], [7.482, 8.536, 15.865], [9.686, 7.054, 19.271], [8.545, 1.825, 19.468], [4.672, 0.086, 21.387], [4.475, 7.14, 19.306], [9.441, 3.664, 16.07], [8.675, 0.086, 22.97], [7.532, 5.335, 23.397], [1.858, 5.558, 17.92], [9.973, 1.835, 23.34], [4.722, 5.335, 23.346], [1.95, 7.084, 21.579], [6.085, 1.837, 21.871], [5.728, 1.764, 19.778], [0.522, 7.127, 17.837], [3.424, 7.083, 22.971], [3.421, 3.584, 22.97], [7.074, 1.751, 18.113], [9.918, 7.083, 21.38], [4.722, 8.833, 23.343], [8.298, 0.08, 17.622], [2.279, 5.334, 23.392], [8.556, 5.182, 19.549], [5.861, 5.486, 19.735], [8.678, 7.084, 22.971], [7.532, 8.84, 23.397], [0.544, 1.872, 19.692], [4.263, 3.527, 19.219], [3.378, 5.372, 19.425], [4.67, 7.084, 21.387], [9.974, 5.332, 23.336], [4.67, 3.584, 21.388], [1.951, 3.586, 21.575], [9.974, 8.829, 23.339], [5.793, 10.47, 17.858], [3.519, 1.415, 18.505], [0.56, 8.891, 19.793], [0.154, 4.447, 17.369], [7.221, 8.794, 17.928], [0.64, 5.26, 19.733], [7.2, 7.087, 21.587], [7.081, 5.256, 18.187], [7.417, 7.018, 14.581], [0.439, 2.106, 16.327], [8.317, 3.504, 17.676], [8.255, 5.171, 15.25], [8.608, 8.849, 19.393], [9.789, 2.818, 12.497], [7.995, 10.371, 15.272], [5.454, 7.168, 14.31], [6.348, 0.316, 14.226], [7.17, 1.92, 16.03], [3.363, 9.156, 19.323], [9.839, 1.232, 11.53], [0.534, 10.26, 17.528], [5.266, 6.264, 12.316], [3.106, 3.325, 15.006], [4.508, 1.288, 15.804], [6.841, 5.59, 12.903], [4.559, 0.054, 19.303], [5.306, 5.361, 10.597], [3.778, 10.231, 14.611], [7.429, 3.942, 13.699], [2.759, 3.647, 17.807], [5.779, 3.544, 17.971], [4.125, 6.906, 16.024], [5.112, 5.064, 15.731], [3.096, 7.274, 17.846], [1.688, 8.727, 18.168]]}, "run_times": ["melt and quench of 2 cells with the learned potential PET-MAD, 64 runs (166 atoms): 3,460 to 5,289 s each on 4 vCPUs (AMD EPYC).", "r²SCAN relaxation, 128 runs (166 atoms): 103 to 1,461 s each on 16 vCPUs (AMD EPYC, Intel Xeon).", "HSE06 single point, 4 runs (166 atoms): 423 to 511 s each on 16 vCPUs (AMD EPYC)."]}